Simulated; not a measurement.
{"formula": "Ta(O2)F5", "space_group": "Imm2", "property": "relaxed structure and formation energy", "method": {"name": "r²SCAN+rVV10", "program": "dft", "known_error": "On crystals of molecules or chains in our tests, it missed measured formation enthalpies by 0.07 eV per atom and volumes by 3% on average; but in 131 F-rich crystals, r²SCAN+rVV10, mostly without a U, made every volume smaller than the measured one, by 6% on average. Its competing phases and elements may have used one too. Put on one zero, their energies agreed within 0.13 meV per atom in nine of ten, but about one magnetic run in fifty ended in another state."}, "notes": ["A learned potential took the relaxation's first steps, and DFT finished it. No distortion of lower symmetry was looked for, except any that an order of spins or orbitals brings, so the crystal may be unstable against one.", "The values with spin–orbit coupling rest on a further run, with no atom moved and the spins started along c. All the others leave it out.", "The hull is built from a list of measured and predicted phases of these elements, in the same method. Most of those were relaxed by a learned potential and then loosely by DFT, which in a few left the potential's cell as it was.", "In our tests the cohesive energies of 22 transition metals missed by 0.4 eV per atom on average, and a compound carries its elements' errors in proportion.", "A label such as O1 counts that element's sites, in the structure's order.", "The formation energy is relative to bcc Ta, O₂ molecules and F₂ molecules.", "Our list of phases has no other structure of this formula, so none was compared.", "Its gap is called direct or indirect in the zone of the magnetic cell, which is twice as large as the crystal's primitive cell and folds its bands.", "Where the moments lie on non-metals, the gap in r²SCAN+rVV10 can be far narrower than a hybrid functional's.", "With spin–orbit coupling a gap in r²SCAN+rVV10 is usually too narrow, so it needn't be nearer the real one than the gap without.", "r²SCAN+rVV10 can choose the wrong magnetic order, or give one to a crystal that really has none."], "structure": {"cell": {"a": 7.182, "b": 8.109, "c": 4.161}, "sites": [["Ta", "2a", 0, 0, 0], ["O", "2b", 0, 0.5, 0.0854], ["O", "2b", 0, 0.5, 0.7954], ["F", "2a", 0, 0, 0.4587], ["F", "8e", 0.1803, 0.1599, 0.9228]], "relaxed_in": "r²SCAN+rVV10", "before_relaxation": {"source": "a calculated one from the Alexandria database", "space_group": "Imm2", "cell": {"a": 7.835, "b": 8.428, "c": 4.218}, "sites": [["Ta", "2a", 0, 0, 0], ["O", "2b", 0, 0.5, 0.0865], ["O", "2b", 0, 0.5, 0.7947], ["F", "2a", 0, 0, 0.4564], ["F", "8e", 0.1676, 0.1557, 0.9251]]}}, "values": {"formation_energy_eV_per_atom": -2.553, "energy_above_hull_meV_per_atom": 80, "cohesive_energy_eV_per_atom": 4.86, "band_gap_eV": 3.29, "gap_is_direct": true, "least_direct_gap_eV": 3.29, "density_g_per_cm3": 4.22, "volume_Å3_per_atom": 15.15, "magnetic_order": "antiferromagnetic", "kind_of_order_is_decided_in_this_method": true, "net_moment_μB_per_formula_unit": 0.0, "formation_energy_with_spin_orbit_eV_per_atom": -2.551, "band_gap_with_spin_orbit_eV": 3.15, "dimensions_of_bonding": 1, "is_polar": true, "nearest_neighbours_Å": {"O–O": 1.21, "Ta–F": 1.86}, "neighbours": {"Ta": "6 F (4 at 1.86, 1 at 1.91 and 1 at 2.25 Å) [TaF₆ octahedron, uneven bonds, angles 80 to 100°]", "O1": "1 O at 1.21 Å", "O2": "1 O at 1.21 Å", "F1": "2 Ta at 1.91 and 2.25 Å (180° apart)", "F2": "1 Ta at 1.86 Å"}, "lowest_mixture_of_other_formulas": [{"formula": "TaF5", "space_group": "C2/m", "share_of_atoms": 0.75, "formation_energy_eV_per_atom": -3.488, "structure_is_from": "the Materials Project"}, {"formula": "O2", "space_group": "C2/m", "share_of_atoms": 0.25, "formation_energy_eV_per_atom": -0.068, "structure_is_from": "the Materials Project"}], "energy_above_that_mixture_meV_per_atom": 80}, "notes_on_the_results": {"notes": ["Through its 6 F, Ta shares corners with 2 Ta (Ta–F–Ta 180°). That count leaves out O.", "The strongest bonds, judged by their lengths, form chains and separate O₂ groups, and the shortest contact between those is F–F at 2.73 Å. That joins two of one kind of part, and not parts of different kinds."]}, "run_times": {"relaxation_and_ground_state": ["The learned potential PET-MAD, first guess at the structure, which DFT may not use (8 atoms): 14 s on 4 vCPUs (AMD EPYC).", "r²SCAN+rVV10 single point, 7 runs: from 7 s (8 atoms, 96 k-points, light settings) to 18 s (16 atoms, 48 k-points, spin-polarised, light settings) on 4 vCPUs (AMD EPYC), summing to 76 s.", "r²SCAN+rVV10 single point, 6 runs (16 atoms, spin-polarised, light settings): from 8 s (48 k-points) to 14 s (128 k-points) on 16 vCPUs (AMD EPYC), summing to 69 s.", "r²SCAN+rVV10 relaxation, 6 runs (spin-polarised): from 7 s (8 atoms, 96 k-points, 2 steps) to 27 s (16 atoms, 36 k-points, 11 steps) on 16 vCPUs (AMD EPYC), summing to 96 s.", "r²SCAN+rVV10 single point, 2 runs (8 atoms, spin-polarised, light settings): 17 s (96 k-points) and 32 s (256 k-points) on 4 vCPUs (AMD EPYC).", "r²SCAN+rVV10 single point with band energies, 3 runs (16 atoms, spin-polarised): from 9 s (30 k-points, bands at 13 k-points) to 39 s (180 k-points, bands at 107 k-points) on 16 vCPUs (AMD EPYC), summing to 69 s.", "r²SCAN+rVV10+SOC single point with band energies, 2 runs (16 atoms, 30 k-points): 52 s (bands at 13 k-points) and 2.5 min (with a search for the band edges over many further k-points) on 16 vCPUs (AMD EPYC).", "Together these used 2.1 vCPU-hours."]}}